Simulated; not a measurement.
{"formula": "YFeGa", "space_group": "C2/m", "property": "relaxed structure and formation energy", "method": {"name": "r²SCAN", "program": "dft", "known_error": "On magnetic metals in our tests, it missed measured formation enthalpies by 0.08 eV per atom and volumes by 2% on average. Its competing phases and elements may have used any of our builds. Put on one zero, their energies agreed within 0.13 meV per atom in nine of ten, but about one magnetic run in fifty ended in another state."}, "notes": ["The hull is built from a list of measured and predicted phases of these elements, in the same method. Most of those were relaxed by a learned potential and then loosely by DFT, which in a few left the potential's cell as it was.", "In our tests the cohesive energies of 22 transition metals missed by 0.4 eV per atom on average, and a compound carries its elements' errors in proportion.", "The states at the Fermi level are averaged over about 0.1 eV.", "The formation energy is relative to hcp Y (ferromagnetic in r²SCAN, unlike the real metal; the moments lower that metal by about 40 meV per Y atom), ferromagnetic bcc Fe and α-Ga.", "r²SCAN puts the magnetic metals Cr, Fe and Co too low in energy beside many of their compounds, so one that has been made can seem unstable, most of all where that element is among its competing phases. In our tests, the formation energies of CoSb, Co₂P, Zr₂Co, HfCo₂, FeGe, FeSi and Cr₃Si lay about 0.1 to 0.2 eV per atom above measured ones, but those of Pt's alloys with Cr or Fe (CrPt₃, FePt, FePt₃ and Fe₃Pt) lay about as far below.", "r²SCAN can give a metal moments that are too large, or that the real one lacks, and can choose the wrong order."], "caution": "Some of these results are doubtful; see the notes after them.", "values": {"formation_energy_eV_per_atom": -0.266, "energy_above_hull_meV_per_atom": 243, "cohesive_energy_eV_per_atom": 4.14, "band_gap_eV": 0.0, "states_at_fermi_level_per_eV_per_atom": 0.59, "unenhanced_sommerfeld_coefficient_mJ_per_K2_per_mol_of_atoms": 1.39, "density_g_per_cm3": 6.11, "volume_Å3_per_atom": 19.43, "magnetic_order": "ferromagnetic", "kind_of_order_is_decided_in_this_method": false, "net_moment_μB_per_formula_unit": 1.8, "dimensions_of_bonding": 3, "is_polar": false, "nearest_neighbours_Å": {"Fe–Fe": 2.42, "Fe–Ga": 2.45, "Y–Fe": 2.68}, "neighbours": {"Y": "4 Fe (1 at 2.68, 1 at 2.86 and 2 at 3.16 Å), 7 Ga at 3.08 to 3.57 Å and 1 Y at 3.55 Å", "Fe": "2 Fe at 2.42 Å, 3 Ga (2 at 2.45 and 1 at 2.50 Å) and 4 Y (1 at 2.68, 1 at 2.86 and 2 at 3.16 Å)", "Ga": "3 Fe (2 at 2.45 and 1 at 2.50 Å), 6 Y (2 at 3.08, 2 at 3.27 and 2 at 3.29 Å) and 1 Ga at 3.14 Å"}, "lowest_mixture_of_other_formulas": [{"formula": "YGa", "space_group": "Cmcm", "share_of_atoms": 0.667, "formation_energy_eV_per_atom": -0.764, "structure_is_from": "the Materials Project"}, {"formula": "Fe", "share_of_atoms": 0.333}], "energy_above_that_mixture_meV_per_atom": 243}, "structure": {"cell": {"a": 11.478, "b": 4.057, "c": 5.121, "beta": 102.12}, "sites": [["Y", "4i", 0.1169, 0, 0.3209], ["Fe", "4i", 0.2117, 0, 0.8841], ["Ga", "4i", 0.4109, 0, 0.1943]], "relaxed_in": "r²SCAN", "before_relaxation": {"source": "a calculated one from the Alexandria database", "space_group": "C2/m", "cell": {"a": 11.712, "b": 3.986, "c": 5.048, "beta": 103.47}, "sites": [["Y", "4i", 0.1198, 0, 0.3207], ["Fe", "4i", 0.2144, 0, 0.8911], ["Ga", "4i", 0.4147, 0, 0.201]]}}, "notes_on_the_results": {"notes": ["DFT reaches this structure both by itself and after a learned potential has taken the relaxation's first steps. No distortion of lower symmetry was looked for, except any that an order of spins or orbitals brings, so the crystal may be unstable against one.", "Another structure of this formula, one built by analogy with a form of YNiGa, in space group Pnma, lies 63 meV per atom below the crystal. That structure has a formation energy of −0.329 eV per atom and 19.1 Å³ per atom, and is listed with 12 atoms in its primitive cell. On its own mesh of k-points, that structure's gap is zero in r²SCAN.", "The magnetic order is undecided, since the lowest states are too close to rank with confidence."]}, "run_times": {"relaxation_and_ground_state": ["The learned potential PET-OMat, first guess at the structure, which DFT may not use (6 atoms): 12 s on 4 vCPUs (AMD EPYC).", "r²SCAN single point, 9 runs (6 atoms): from 5 s (420 k-points, light settings) to 45 s (360 k-points, spin-polarised, light settings) on 4 vCPUs, summing to 2.8 min.", "r²SCAN single point, 18 runs (spin-polarised): from 8 s (12 atoms, 200 k-points, light settings) to 77 s (24 atoms, 256 k-points) on 16 vCPUs, summing to 6.1 min.", "r²SCAN relaxation, 6 runs (spin-polarised): from 13 s (6 atoms, 144 k-points, 5 steps) to 78 s (24 atoms, 90 k-points, 5 steps) on 16 vCPUs (Intel Xeon), summing to 4.6 min.", "r²SCAN single point with band energies (6 atoms, 1,024 k-points, bands at 551 k-points, spin-polarised): 38 s on 16 vCPUs (Intel Xeon).", "Together these used 3.2 vCPU-hours."]}}